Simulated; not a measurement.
{"formula": "Ti2VGa", "space_group": "P4_2/mmc", "property": "plasma frequency and Fermi velocity", "method": {"name": "r²SCAN", "program": "The DFT code and BoltzTraP2 26.3.1", "known_error": "In our tests on 28 metals, its plasma frequencies missed the measured ones by 13% in the median and were mostly too high, most of all in the magnets Fe and FeSn, at 1.7 and 2.6 times the measured."}, "notes": ["BoltzTraP2 interpolated the bands from 532 irreducible k-points. The sums over the Fermi surface are at 300 K, without spin–orbit coupling. The plasma frequency is Drude's, unscreened. All electrons are taken to have one mean free path λ, which isn't calculated. Correlations that make electrons heavier are left out.", "These are the figures of the magnetic order that is given, and can change much with that order.", "The remaining notes are on the crystal's structure and ground state.", "r²SCAN can give a metal moments that are too large, or that the real one lacks, and can choose the wrong order."], "values": {"plasma_frequency_eV": 2.74, "rms_fermi_velocity_1e5_m_per_s": 2.04, "resistivity_times_mean_free_path_1e-16_ohm_m2": 15.0, "lowest_plasma_frequency_eV": 1.73, "highest_plasma_frequency_eV": 3.13, "resistivity_times_mean_free_path_along_best_axis_1e-16_ohm_m2": 11.8, "resistivity_times_mean_free_path_along_worst_axis_1e-16_ohm_m2": 32.8}, "structure": {"cell": {"a": 4.977, "c": 5.018}, "sites": [["Ti", "4j", 0.2524, 0, 0], ["V", "2f", 0.5, 0.5, 0.25], ["Ga", "2c", 0, 0.5, 0]], "relaxed_in": "r²SCAN", "starting_structure": "a calculated one from the Open Quantum Materials Database"}, "ground_state": {"method": "r²SCAN", "program": "dft", "energy_above_hull_meV_per_atom": 35, "magnetic_order": "antiferromagnetic"}, "notes_on_the_results": {"notes": ["The plasma frequency is 3.13 eV in the ab plane and 1.73 along c, with a root mean square of 2.74. On their own k-mesh, these sums have 1.07 states per eV and atom at the Fermi level.", "The resistivity times λ is 11.8 × 10⁻¹⁶ Ω m² in the ab plane and 32.8 along c, with a harmonic mean of 15.0."]}, "run_times": {"this_property": ["r²SCAN single point with band energies, 7 runs (16 atoms, 350 k-points, spin-polarised): from 26 s (bands at 42 k-points) to 88 s (bands at 320 k-points) on 16 vCPUs (Intel Xeon), summing to 7.5 min.", "BoltzTraP2, band interpolation and Boltzmann transport, 4 runs (16 atoms): from 4 s (24 bands, 42 irreducible k-points) to 7 s (26 bands, 532 irreducible k-points) on 4 vCPUs (Intel Xeon), summing to 22 s.", "Together these used 2.0 vCPU-hours."]}}